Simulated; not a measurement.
{"subject": "A step of wet etching: the Si–F bond of Si(OH)₃–F, attacked in water by H₃PO₄, with 3 further water molecules", "context": "The molecule can be a dissolved product of etching. The etchant is met in hot phosphoric acid. Clusters and etchants are crossed systematically, so this needn't be a workable etch, and one step's rate isn't a film's etch rate.", "cluster_smiles": "O[Si:1](O)(O)[F:2]", "etchant_smiles": "[OH:3]P(O)(O)=O", "numbered_atoms": "1 is the centre, 2 leaves it, and 3 or an atom like it attacks. Protons on N, O, S and halogens are free to move, so the names are of the starting forms.", "total_charge": 0, "method": {"search": "A learned potential (OrbMol-v2), with a correction for the solvent that we fitted to DFT, searched at random for the complexes, intermediates and saddles, with protons passing directly or by way of the other molecules. It kept only paths on which the named etchant breaks the named bond, though a water may bind the centre too, and which leave the cluster's other bonds whole. So an attack by another of the molecules, on another bond or on a capping group may be faster. Most of that search ran on a quicker network that we taught to copy the potential, which then refined the lowest. All structures are closed shells, so no path by way of radicals, or of the solid's own electrons and holes, was searched.", "structures_and_vibrations": "B3LYP-D4 in PySCF, in a C-PCM continuum of water with SMD's radii (but at least 2 Å for metals), then converged the lowest candidates, followed each saddle downhill to both its ends by relaxations in short steps, and gave the vibrations, by differences of its forces. Its basis is def2-SVP on H to F, and def2-TZVP on heavier atoms without the main groups' f functions, with diffuse functions on N, chalcogens and halogens. Every structure, vibration and energy here is from DFT or beyond. ", "energies": "Final energies are single points by PySCF, in the def2-TZVPD basis with density fitting, in SMD's continuum of water at 25 °C, with SMD18's radii for Br and I and at least 2 Å for each metal. Elements past Kr have def2's scalar-relativistic core potentials, and there is no other relativity, no spin–orbit coupling and no counterpoise correction. The second continuum is C-PCM, with 1.2 times the van der Waals radii (1.32 Å for H, and at least 2.4 Å for metals) and no surface tensions. The values in a vacuum are on the same structures. There most ions with two or more negative charges don't bind their last electrons, which only the basis holds in. CCSD(T) is a composite estimate of its basis limit in a vacuum, with ωB97M-V's solvation energy added: Hartree–Fock in quadruple zeta, MP2's correlation extrapolated from triple and quadruple zeta (both by PySCF), and Psi4's DLPNO-CCSD(T) less its local MP2 in triple zeta, with its normal cut-offs, but for a tight one on pairs and looser ones on triples. The bases are jun-cc-pV(n+d)Z for H, B to F and Al to Cl, cc-pwCVnZ for the d block, and aug-cc-pwCVnZ less its highest diffuse shell for the heavier p block, with core potentials from Cu on. The d block's outer cores and the heavier p block's d shells are correlated, and other cores are frozen. On 14 small reactions of ours, the local approximation was 0.014 eV (0.6% of their mean size) from canonical CCSD(T) on average, and at most 0.04 eV (3%), and bound every complex a little too weakly.", "charges_and_bond_orders": "Charges, Wiberg's bond orders (both in intrinsic atomic orbitals) and frontier levels are ωB97M-V's in SMD. Atoms are numbered by their lines in that point's own structure, and angles are in degrees.", "free_energies": "A free energy adds to each method's energy the zero-point and thermal terms of a rigid rotor and harmonic oscillator, with Grimme's free-rotor entropy for soft modes, at 1 mol/L. Each state is the lowest arrangement that was found for it, with no symmetry number or entropy of conformers, so values are for one bond. Changes of conformer and of hydrogen bonds, the moves of protons away from an intermediate's centre or within the reactants' and products' complexes, and a metal's uptake of water are all taken to be fast.", "barriers_and_rates": "The barrier is the largest rise in free energy along the path, from the separate reactants, their complex, or any intermediate that is reached before that rise's top. B3LYP-D4, with estimated thermal terms, judges which minima off the path are so reached. But where such a minimum seemed deep enough to raise the barrier, and its way in lay within about 30 kJ/mol of that top, ωB97M-V at 25 °C settles it for all methods. Every method's barrier is along the path that is lowest by ωB97M-V, which needn't be its own lowest. Rates are Eyring's, with no tunnelling or recrossing. The continuum is that of pure water at 25 °C at every temperature, which is a rough stand-in for a hot or concentrated bath, and its own entropy is counted in the energy. Bringing molecules together costs a gas's entropy here, so a barrier from the separate reactants probably grows too fast with temperature, by roughly 15 kJ/mol in 100 K, and these rates give no reliable activation energy."}, "known_errors": "These calculations missed their check against measurements, in every method. On 31 measured rates of molecules in water, ωB97M-V's barriers are 13 kJ/mol (17%) off on average, which is over a hundredfold in rate. It orders 49 of 53 clearly different pairs of molecules' rates rightly, but its differences are about as far off as the measured ones are large. Against 19 etch rates of Si, Ge and their compounds, each taken as one site's barrier, it's 27 kJ/mol (30%) off, and orders only 16 of 21 clear pairs rightly, so it doesn't predict selectivities. Its 22 activation energies are 30 kJ/mol (51%) too low on average. No molecule tested an oxidation, fluoride's attack on Si, or any bond of Si or Ge but Si–O, and nothing tested HfO₂, ZrO₂, a low-k film or any III–V compound but AlN. In our own tests, three new searches in place of the one, with an earlier and less thorough way of following them up, moved 102 barriers by 4 kJ/mol (6%) on average, 13 of them by over 10, and by at most 26. Converging and vibrating the structures again in a triple-zeta basis on every atom moved 21 smaller cases' barriers by 1.2 kJ/mol (1.4%) on average, and by at most 4. The forces leave out the grid's response. Adding it, on a finer grid, moved 34 structures' free energies by 0.3 kJ/mol on average (0.4% of a typical barrier), and by at most 3.", "separate_reactants": {"about": "The zero of every level is the cluster alone at 1 mol/L, and the etchant together with its waters at 1 mol/L, each in the continuum.", "cluster": {"centre": "Si2", "centre's_charge": 2.03, "centre's_neighbours": [{"atoms": "Si2–F5", "group": "F, which leaves", "length_ang": 1.612, "bond_order": 0.62, "charge": -0.59, "hydrogen_bonds_accepted": 0}, {"atoms": "Si2–O1", "group": "OH", "length_ang": 1.621, "bond_order": 0.77, "charge": -0.91, "hydrogen_bonds_accepted": 0, "angle_from_the_leaving_atom": 109}, {"atoms": "Si2–O3", "group": "OH", "length_ang": 1.624, "bond_order": 0.77, "charge": -0.92, "hydrogen_bonds_accepted": 0, "angle_from_the_leaving_atom": 107}, {"atoms": "Si2–O4", "group": "OH", "length_ang": 1.617, "bond_order": 0.77, "charge": -0.91, "hydrogen_bonds_accepted": 0, "angle_from_the_leaving_atom": 111}], "highest_filled_eV": -11.903, "lowest_empty_eV": 0.567}, "etchant_with_its_waters": {"molecules": "H₃PO₄ + 3 H₂O", "highest_filled_eV": -11.023, "imaginary_modes_counted_as_real_per_cm": ["14i"]}}, "mechanism": "associative: the centre takes a new group, and the bond breaks afterwards", "lowest_path_found": [{"point": "the reactants' complex", "molecules": "SiH₃O₃F + H₃PO₄ + 3 H₂O", "free_energy_at_25_C_kJ_per_mol": {"ωB97M-V": 15.3, "PBE0-D3(BJ)": 7.1, "r²SCAN-D4": 4.8, "LC-ωPBE-D3(BJ)": 16.9, "ωB97M-V in C-PCM": 7.0}, "energy_without_thermal_terms_by_ωB97M-V_kJ_per_mol": -56.5, "centre": "Si2", "centre's_charge": 2.0, "centre's_neighbours": [{"atoms": "Si2–F5", "group": "F, which leaves", "length_ang": 1.604, "bond_order": 0.63, "charge": -0.58, "hydrogen_bonds_accepted": 0}, {"atoms": "Si2–O1", "group": "OH", "length_ang": 1.622, "bond_order": 0.78, "charge": -0.93, "hydrogen_bonds_accepted": 0, "angle_from_the_leaving_atom": 106}, {"atoms": "Si2–O3", "group": "OH", "length_ang": 1.62, "bond_order": 0.79, "charge": -0.94, "hydrogen_bonds_accepted": 0, "angle_from_the_leaving_atom": 105}, {"atoms": "Si2–O4", "group": "OH", "length_ang": 1.636, "bond_order": 0.73, "charge": -0.9, "hydrogen_bonds_accepted": 1, "angle_from_the_leaving_atom": 109}]}, {"point": "saddle 1", "what": "Between the two ends of its descents, Si2–O6 forms.", "unstable_mode_per_cm": "132i", "that_mode_mostly_changes": ["Si2–O6"], "free_energy_at_25_C_kJ_per_mol": {"ωB97M-V": 34.9, "PBE0-D3(BJ)": 33.2, "r²SCAN-D4": 29.1, "LC-ωPBE-D3(BJ)": 37.0, "ωB97M-V in C-PCM": 26.8}, "energy_without_thermal_terms_by_ωB97M-V_kJ_per_mol": -30.3, "centre": "Si2", "centre's_charge": 1.97, "centre's_neighbours": [{"atoms": "Si2–F5", "group": "F, which leaves", "length_ang": 1.639, "bond_order": 0.58, "charge": -0.61, "hydrogen_bonds_accepted": 0}, {"atoms": "Si2–O1", "group": "OH", "length_ang": 1.649, "bond_order": 0.71, "charge": -0.88, "hydrogen_bonds_accepted": 1, "angle_from_the_leaving_atom": 100}, {"atoms": "Si2–O3", "group": "OH", "length_ang": 1.653, "bond_order": 0.7, "charge": -0.87, "hydrogen_bonds_accepted": 1, "angle_from_the_leaving_atom": 100}, {"atoms": "Si2–O4", "group": "OH", "length_ang": 1.632, "bond_order": 0.77, "charge": -0.91, "hydrogen_bonds_accepted": 0, "angle_from_the_leaving_atom": 98}, {"atoms": "Si2–O6", "group": "O(P)", "length_ang": 2.303, "bond_order": 0.2, "charge": -1.0, "hydrogen_bonds_accepted": 1, "angle_from_the_leaving_atom": 178}]}, {"point": "intermediate 1", "what": "an adduct", "molecules": "SiH₆PO₇F + 3 H₂O", "free_energy_at_25_C_kJ_per_mol": {"ωB97M-V": 22.7, "PBE0-D3(BJ)": 16.1, "r²SCAN-D4": 11.8, "LC-ωPBE-D3(BJ)": 19.1, "ωB97M-V in C-PCM": 10.3}, "energy_without_thermal_terms_by_ωB97M-V_kJ_per_mol": -46.2, "centre": "Si2", "centre's_charge": 1.93, "centre's_neighbours": [{"atoms": "Si2–F5", "group": "F, which leaves", "length_ang": 1.71, "bond_order": 0.51, "charge": -0.65, "hydrogen_bonds_accepted": 0}, {"atoms": "Si2–O1", "group": "OH", "length_ang": 1.67, "bond_order": 0.69, "charge": -0.88, "hydrogen_bonds_accepted": 1, "angle_from_the_leaving_atom": 92}, {"atoms": "Si2–O3", "group": "OH", "length_ang": 1.681, "bond_order": 0.67, "charge": -0.87, "hydrogen_bonds_accepted": 1, "angle_from_the_leaving_atom": 92}, {"atoms": "Si2–O4", "group": "OH", "length_ang": 1.675, "bond_order": 0.68, "charge": -0.88, "hydrogen_bonds_accepted": 1, "angle_from_the_leaving_atom": 92}, {"atoms": "Si2–O9", "group": "O(P)", "length_ang": 1.817, "bond_order": 0.46, "charge": -0.97, "hydrogen_bonds_accepted": 0, "angle_from_the_leaving_atom": 179}]}, {"point": "saddle 2", "what": "Between the two ends of its descents, Si2–F5 breaks and H24 moves from O13 to F5.", "unstable_mode_per_cm": "196i", "that_mode_mostly_changes": ["Si2–F5", "F5–H24"], "free_energy_at_25_C_kJ_per_mol": {"ωB97M-V": 69.5, "PBE0-D3(BJ)": 64.5, "r²SCAN-D4": 57.7, "LC-ωPBE-D3(BJ)": 67.2, "ωB97M-V in C-PCM": 71.1}, "energy_without_thermal_terms_by_ωB97M-V_kJ_per_mol": -2.9, "centre": "Si2", "centre's_charge": 1.93, "centre's_neighbours": [{"atoms": "Si2–F5", "group": "F, which leaves", "length_ang": 2.161, "bond_order": 0.23, "charge": -0.62, "hydrogen_bonds_accepted": 1}, {"atoms": "Si2–O1", "group": "OH", "length_ang": 1.638, "bond_order": 0.77, "charge": -0.91, "hydrogen_bonds_accepted": 0, "angle_from_the_leaving_atom": 82}, {"atoms": "Si2–O3", "group": "OH", "length_ang": 1.64, "bond_order": 0.76, "charge": -0.91, "hydrogen_bonds_accepted": 0, "angle_from_the_leaving_atom": 82}, {"atoms": "Si2–O4", "group": "OH", "length_ang": 1.693, "bond_order": 0.62, "charge": -0.87, "hydrogen_bonds_accepted": 2, "angle_from_the_leaving_atom": 178}, {"atoms": "Si2–O8", "group": "O(P)", "length_ang": 1.659, "bond_order": 0.62, "charge": -0.97, "hydrogen_bonds_accepted": 0, "angle_from_the_leaving_atom": 82}], "other_changing_bonds": [{"atoms": "F5–H24", "length_ang": 1.286, "bond_order": 0.29}, {"atoms": "O13–H24", "length_ang": 1.097, "bond_order": 0.54}]}, {"point": "the products' complex", "molecules": "SiH₅PO₇ + F⁻ + H₃O⁺ + 2 H₂O", "free_energy_at_25_C_kJ_per_mol": {"ωB97M-V": 36.6, "PBE0-D3(BJ)": 23.6, "r²SCAN-D4": 20.8, "LC-ωPBE-D3(BJ)": 30.1, "ωB97M-V in C-PCM": 35.5}, "energy_without_thermal_terms_by_ωB97M-V_kJ_per_mol": -23.9, "centre": "Si2", "centre's_charge": 1.97, "centre's_neighbours": [{"atoms": "Si2–F5", "group": "F, which leaves", "length_ang": 3.654, "bond_order": 0, "charge": -0.61, "hydrogen_bonds_accepted": 3}, {"atoms": "Si2–O1", "group": "OH", "length_ang": 1.613, "bond_order": 0.81, "charge": -0.94, "hydrogen_bonds_accepted": 0}, {"atoms": "Si2–O3", "group": "OH", "length_ang": 1.634, "bond_order": 0.73, "charge": -0.89, "hydrogen_bonds_accepted": 1}, {"atoms": "Si2–O4", "group": "OH", "length_ang": 1.628, "bond_order": 0.77, "charge": -0.91, "hydrogen_bonds_accepted": 0}, {"atoms": "Si2–O10", "group": "O(P)", "length_ang": 1.651, "bond_order": 0.65, "charge": -0.98, "hydrogen_bonds_accepted": 0}]}], "barrier": {"at_25_C_kJ_per_mol": {"ωB97M-V": 69.5, "PBE0-D3(BJ)": 64.5, "r²SCAN-D4": 57.7, "LC-ωPBE-D3(BJ)": 67.2, "ωB97M-V in C-PCM": 71.1}, "range_over_the_methods_kJ_per_mol": 13.4, "that_range_as_percent_of_ωB97M-V's_barrier": 19, "by_ωB97M-V_it_runs": "from the separate reactants to saddle 2", "its_parts_by_ωB97M-V_kJ_per_mol": {"energy_in_a_vacuum": -100.3, "the_continuum": 97.4, "zero_point_energy": 10.7, "thermal_enthalpy": -7.3, "minus_T_times_entropy": 69.0}, "the_same_rise_by_the_structures'_B3LYP-D4_kJ_per_mol": 56.5}, "rates": [{"celsius": 25, "barrier_by_ωB97M-V_kJ_per_mol": 69.5, "log10_of_the_rate_per_second_with_1_mol_per_L_of_etchant": {"ωB97M-V": 0.6, "PBE0-D3(BJ)": 1.5, "r²SCAN-D4": 2.7, "LC-ωPBE-D3(BJ)": 1.0, "ωB97M-V in C-PCM": 0.3}, "log10_of_the_dilute_rate_constant_from_the_separate_reactants_by_ωB97M-V_L_per_mol_s": 0.6}, {"celsius": 80, "barrier_by_ωB97M-V_kJ_per_mol": 82.1, "log10_of_the_rate_per_second_with_1_mol_per_L_of_etchant": {"ωB97M-V": 0.7, "PBE0-D3(BJ)": 1.5, "r²SCAN-D4": 2.5, "LC-ωPBE-D3(BJ)": 1.1, "ωB97M-V in C-PCM": 0.5}}, {"celsius": 160, "barrier_by_ωB97M-V_kJ_per_mol": 100.6, "log10_of_the_rate_per_second_with_1_mol_per_L_of_etchant": {"ωB97M-V": 0.8, "PBE0-D3(BJ)": 1.4, "r²SCAN-D4": 2.3, "LC-ωPBE-D3(BJ)": 1.1, "ωB97M-V in C-PCM": 0.6}}], "another_path": {"mechanism": "associative: the centre takes a new group, and the bond breaks afterwards", "points": ["the reactants' complex", {"point": "saddle 3", "what": "Between the two ends of its descents, Si2–O9 forms and H17 moves from O6 to O4.", "unstable_mode_per_cm": "717i", "that_mode_mostly_changes": ["O4–H17", "O6–H17"], "free_energy_at_25_C_kJ_per_mol": {"ωB97M-V": 46.9, "PBE0-D3(BJ)": 42.7, "r²SCAN-D4": 36.4, "LC-ωPBE-D3(BJ)": 45.0, "ωB97M-V in C-PCM": 40.6}, "energy_without_thermal_terms_by_ωB97M-V_kJ_per_mol": -17.5, "centre": "Si2", "centre's_charge": 1.93, "centre's_neighbours": [{"atoms": "Si2–F5", "group": "F, which leaves", "length_ang": 1.675, "bond_order": 0.52, "charge": -0.64, "hydrogen_bonds_accepted": 0}, {"atoms": "Si2–O1", "group": "OH", "length_ang": 1.659, "bond_order": 0.71, "charge": -0.89, "hydrogen_bonds_accepted": 1, "angle_from_the_leaving_atom": 92}, {"atoms": "Si2–O3", "group": "OH", "length_ang": 1.655, "bond_order": 0.74, "charge": -0.91, "hydrogen_bonds_accepted": 0, "angle_from_the_leaving_atom": 91}, {"atoms": "Si2–O4", "group": "OH", "length_ang": 1.705, "bond_order": 0.61, "charge": -0.81, "hydrogen_bonds_accepted": 1, "angle_from_the_leaving_atom": 92}, {"atoms": "Si2–O9", "group": "O(P)", "length_ang": 1.905, "bond_order": 0.41, "charge": -0.99, "hydrogen_bonds_accepted": 0, "angle_from_the_leaving_atom": 178}], "other_changing_bonds": [{"atoms": "O4–H17", "length_ang": 1.248, "bond_order": 0.37}, {"atoms": "O6–H17", "length_ang": 1.173, "bond_order": 0.45}]}, {"point": "intermediate 2", "what": "an adduct", "molecules": "SiH₆PO₇F + 3 H₂O", "free_energy_at_25_C_kJ_per_mol": {"ωB97M-V": 32.9, "PBE0-D3(BJ)": 30.1, "r²SCAN-D4": 24.9, "LC-ωPBE-D3(BJ)": 30.0, "ωB97M-V in C-PCM": 26.9}, "energy_without_thermal_terms_by_ωB97M-V_kJ_per_mol": -38.5, "centre": "Si2", "centre's_charge": 1.95, "centre's_neighbours": [{"atoms": "Si2–F5", "group": "F, which leaves", "length_ang": 1.69, "bond_order": 0.52, "charge": -0.64, "hydrogen_bonds_accepted": 0}, {"atoms": "Si2–O1", "group": "OH₂", "length_ang": 1.731, "bond_order": 0.56, "charge": -0.72, "hydrogen_bonds_accepted": 0, "angle_from_the_leaving_atom": 88}, {"atoms": "Si2–O3", "group": "OH", "length_ang": 1.671, "bond_order": 0.69, "charge": -0.88, "hydrogen_bonds_accepted": 1, "angle_from_the_leaving_atom": 93}, {"atoms": "Si2–O4", "group": "OH", "length_ang": 1.668, "bond_order": 0.71, "charge": -0.88, "hydrogen_bonds_accepted": 1, "angle_from_the_leaving_atom": 93}, {"atoms": "Si2–O9", "group": "O(P)", "length_ang": 1.752, "bond_order": 0.51, "charge": -1.0, "hydrogen_bonds_accepted": 0, "angle_from_the_leaving_atom": 174}], "imaginary_modes_counted_as_real_per_cm": ["82i"]}, {"point": "saddle 4", "what": "Between the two ends of its descents, Si2–F5 breaks and H25 moves from O3 to O13.", "unstable_mode_per_cm": "170i", "that_mode_mostly_changes": ["Si2–F5"], "free_energy_at_25_C_kJ_per_mol": {"ωB97M-V": 77.9, "PBE0-D3(BJ)": 71.5, "r²SCAN-D4": 62.8, "LC-ωPBE-D3(BJ)": 74.7, "ωB97M-V in C-PCM": 82.9}, "energy_without_thermal_terms_by_ωB97M-V_kJ_per_mol": 3.4, "centre": "Si2", "centre's_charge": 1.94, "centre's_neighbours": [{"atoms": "Si2–F5", "group": "F, which leaves", "length_ang": 2.296, "bond_order": 0.19, "charge": -0.67, "hydrogen_bonds_accepted": 2}, {"atoms": "Si2–O1", "group": "OH", "length_ang": 1.634, "bond_order": 0.77, "charge": -0.91, "hydrogen_bonds_accepted": 0, "angle_from_the_leaving_atom": 80}, {"atoms": "Si2–O3", "group": "OH", "length_ang": 1.682, "bond_order": 0.64, "charge": -0.86, "hydrogen_bonds_accepted": 1, "angle_from_the_leaving_atom": 178}, {"atoms": "Si2–O4", "group": "OH", "length_ang": 1.633, "bond_order": 0.77, "charge": -0.91, "hydrogen_bonds_accepted": 0, "angle_from_the_leaving_atom": 80}, {"atoms": "Si2–O10", "group": "O(P)", "length_ang": 1.652, "bond_order": 0.63, "charge": -0.97, "hydrogen_bonds_accepted": 0, "angle_from_the_leaving_atom": 81}], "other_changing_bonds": [{"atoms": "O3–H25", "length_ang": 1.53, "bond_order": 0.18}, {"atoms": "O13–H25", "length_ang": 1.033, "bond_order": 0.64}]}, "the products' complex"], "barrier_at_25_C_kJ_per_mol": {"ωB97M-V": 77.9, "PBE0-D3(BJ)": 71.5, "r²SCAN-D4": 62.8, "LC-ωPBE-D3(BJ)": 74.7, "ωB97M-V in C-PCM": 82.9}}, "net_reaction": {"about": "That bond's reaction with the neutral reagent, between separate molecules in the continuum with no explicit water, each at 1 mol/L but for water, which is pure. Against eight measured equilibria, ωB97M-V's net reactions are 28 kJ/mol (109%) too favourable for the four in which HF replaces a borate's OH, and 6 (47%) off on average for the rest. Against the NBS tables (Wagman et al., J. Phys. Chem. Ref. Data 11, Suppl. 2, 1982), ωB97M-V in SMD hydrates a lone HF 14 kJ/mol (43%) too weakly, and a water 4 kJ/mol (16%) too strongly, which by itself makes the side with HF too high.", "smiles": "O=P(O)(O)O + O[Si](O)(O)F >> F + O=P(O)(O)O[Si](O)(O)O", "free_energy_at_25_C_kJ_per_mol": {"ωB97M-V": 41.6, "PBE0-D3(BJ)": 39.8, "r²SCAN-D4": 44.6, "LC-ωPBE-D3(BJ)": 38.6, "CCSD(T)": 40.9, "ωB97M-V in C-PCM": 37.4}, "energy_without_thermal_terms_by_ωB97M-V_kJ_per_mol": 28.7}, "other_saddles_or_held_points": {"about": "These are the structures' own B3LYP-D4 energies, with no thermal terms, above the reactants' complex. None is on the paths above.", "list": [{"between": ["intermediate 2", "intermediate 1"], "is_a_saddle": true, "energy_kJ_per_mol": 31.5, "changing_bonds_ang": ["O–H 1.29", "O–H 1.15"]}]}, "starts_in_the_search": 10003, "series": ["Si–F, with OH or F on the centre, in which what changes is the number of F groups on the centre", "Si–F, with OH or OSiH₃ on the centre, in which what changes is the number of OSiH₃ groups on the centre", "Si(OH)₃–F with each etchant"], "structures_ang": {"the separate cluster": ["O -1.087 -1.129 0.441", "Si -0.142 0.113 -0.001", "O 1.451 -0.195 -0.054", "O -0.678 0.520 -1.471", "F -0.366 1.325 1.038", "H -0.945 -1.585 1.284", "H 1.980 -0.239 0.757", "H -0.212 1.190 -1.994"], "the reactants' complex": ["O -1.395 -1.005 -2.182", "Si -0.692 -1.984 -1.096", "O 0.910 -2.164 -1.251", "O -1.115 -1.486 0.403", "F -1.312 -3.440 -1.357", "O -0.562 1.435 -1.344", "P -1.107 1.980 -0.063", "O -0.032 2.454 0.949", "O -2.084 0.960 0.635", "O -1.965 3.296 -0.218", "O 1.836 0.823 1.377", "O 0.682 -1.528 2.361", "O 1.956 0.318 -1.322", "H -1.203 -0.045 -2.033", "H 1.431 -1.320 -1.314", "H -0.461 -1.576 1.152", "H -2.713 3.231 -0.838", "H 0.742 1.774 1.159", "H -1.781 0.003 0.586", "H 2.074 0.586 0.450", "H 1.468 -0.003 1.768", "H 0.308 -1.478 3.256", "H 1.278 -2.295 2.375", "H 1.138 0.852 -1.466", "H 2.600 0.611 -1.984"], "saddle 1": ["O -0.263 -1.954 1.293", "Si 1.344 -1.715 1.009", "O 2.033 -0.451 1.822", "O 1.951 -2.120 -0.451", "F 1.971 -2.967 1.862", "O 0.476 0.009 -0.248", "P 0.370 1.493 -0.027", "O 1.465 1.971 0.995", "O 0.622 2.370 -1.282", "O -1.045 1.899 0.498", "O -2.115 0.004 1.848", "O -1.097 -0.789 -2.397", "O -0.916 1.798 -3.228", "H -1.469 -0.727 1.693", "H 2.605 -0.676 2.574", "H -1.102 0.845 -3.015", "H -1.967 -1.074 -2.078", "H 1.840 1.172 1.465", "H -0.018 2.197 -2.079", "H -2.102 0.162 2.805", "H -1.502 1.181 1.076", "H 1.738 -1.507 -1.170", "H -0.571 -0.617 -1.584", "H -1.773 2.250 -3.178", "H -0.476 -2.756 1.798"], "intermediate 1": ["O -1.484 -1.691 -0.024", "Si -1.613 -0.051 0.263", "O -1.425 1.045 -0.998", "O -1.758 0.517 1.832", "F -3.309 -0.079 0.051", "O 1.024 1.793 -1.012", "P 1.403 0.831 0.170", "O 1.861 1.646 1.401", "O 0.191 -0.036 0.481", "O 2.642 0.014 -0.228", "O 0.364 -3.020 -1.539", "O 2.449 -1.498 -2.187", "O -0.013 2.230 2.980", "H -2.336 -2.125 -0.184", "H -2.237 1.369 -1.413", "H -2.675 0.636 2.122", "H 0.039 1.697 -1.213", "H 1.106 1.945 2.063", "H 2.563 -0.609 -1.090", "H -0.725 1.639 2.617", "H -0.271 -2.529 -0.962", "H 2.228 -1.012 -2.996", "H 1.654 -2.075 -1.985", "H 0.660 -3.774 -1.007", "H -0.336 3.136 2.858"], "saddle 2": ["O -2.602 -0.887 -0.470", "Si -1.010 -0.990 -0.100", "O -0.228 -2.430 -0.028", "O -1.100 -0.658 1.558", "F -0.854 -1.358 -2.223", "O 0.966 2.415 0.372", "P 1.257 1.102 -0.423", "O -0.107 0.347 -0.488", "O 2.270 0.220 0.375", "O 1.788 1.389 -1.786", "O -0.764 2.019 2.238", "O 1.440 -0.512 2.699", "O 0.558 0.014 -3.564", "H -2.808 -1.056 -1.402", "H -0.052 -2.831 -0.892", "H -1.717 -1.192 2.079", "H 0.496 -0.669 2.465", "H 1.080 0.611 -2.911", "H 1.998 -0.061 1.323", "H -1.577 2.529 2.096", "H 0.281 2.314 1.134", "H -1.012 1.079 2.074", "H 1.791 -1.379 2.956", "H -0.108 -0.614 -2.960", "H 0.014 0.595 -4.124"], "the products' complex": ["O 0.128 0.895 -2.072", "Si -1.219 0.412 -1.327", "O -1.715 -1.064 -1.822", "O -2.467 1.438 -1.531", "F 1.985 2.039 -0.665", "O 0.839 -1.520 0.585", "P -0.175 -0.627 1.363", "O 0.424 0.263 2.395", "O -1.220 -1.601 1.980", "O -0.945 0.242 0.292", "O 1.242 2.542 1.522", "O 2.935 -0.418 -0.326", "O -2.572 -2.843 0.176", "H 0.841 1.369 -1.563", "H -2.026 -1.203 -2.729", "H -2.304 2.394 -1.534", "H 1.704 -1.069 0.232", "H 0.935 1.657 1.929", "H -1.765 -2.148 1.302", "H 1.612 2.326 0.484", "H 1.981 2.874 2.061", "H 3.661 -0.420 0.317", "H 2.695 0.533 -0.458", "H -2.331 -2.330 -0.627", "H -2.243 -3.742 0.016"], "saddle 3": ["O -0.875 0.901 -0.933", "Si -1.417 0.039 0.377", "O -2.857 -0.776 0.399", "O -0.332 -0.089 1.685", "F -2.131 1.401 1.040", "O 1.336 -1.740 1.180", "P 0.690 -2.271 -0.105", "O 0.503 -3.832 -0.021", "O -0.632 -1.548 -0.326", "O 1.611 -2.151 -1.350", "O 0.942 -0.138 -2.818", "O 0.604 3.094 -0.049", "O 0.601 2.193 2.539", "H -0.313 0.448 -1.596", "H -2.809 -1.686 0.075", "H -0.034 0.783 2.106", "H 0.610 -0.898 1.555", "H 0.085 -4.159 0.796", "H 1.408 -1.360 -1.960", "H 0.599 -0.390 -3.692", "H 1.635 0.520 -2.991", "H 0.119 3.916 -0.219", "H 0.044 2.382 -0.438", "H -0.009 2.712 3.086", "H 0.620 2.649 1.659"], "intermediate 2": ["O -0.870 -1.318 -0.394", "Si -0.863 0.224 0.391", "O -1.013 1.597 -0.550", "O -0.599 0.344 2.033", "F -2.534 0.061 0.582", "O 1.427 2.185 -1.298", "P 2.044 0.919 -0.565", "O 3.001 1.457 0.560", "O 0.872 0.217 0.148", "O 2.788 0.040 -1.507", "O 1.150 -2.193 -1.651", "O -2.902 -2.762 -0.934", "O 1.624 1.863 2.735", "H -1.720 -1.863 -0.580", "H -1.907 1.937 -0.703", "H -1.399 0.363 2.580", "H 0.439 2.215 -1.160", "H 2.510 1.690 1.422", "H -3.692 -2.246 -1.163", "H 0.801 1.347 2.559", "H -0.041 -1.684 -0.909", "H 0.925 -2.409 -2.570", "H -3.172 -3.311 -0.179", "H 1.803 -1.451 -1.702", "H 1.331 2.779 2.857"], "saddle 4": ["O 0.139 -0.465 -2.390", "Si -0.775 0.331 -1.294", "O -2.217 -0.527 -1.403", "O -1.283 1.856 -1.586", "F 1.199 1.479 -1.052", "O 1.303 -1.715 0.724", "P 0.126 -0.931 1.379", "O 0.669 0.027 2.481", "O -0.888 -1.888 1.917", "O -0.498 0.014 0.303", "O 1.482 2.205 1.441", "O 3.037 -0.256 -0.438", "O -2.942 -2.089 0.488", "H 1.023 -0.088 -2.518", "H -2.665 -0.598 -2.259", "H -0.557 2.500 -1.573", "H 2.057 -1.149 0.294", "H 1.016 0.937 2.117", "H -2.116 -2.040 1.142", "H 0.889 2.944 1.648", "H 1.353 2.016 0.469", "H 3.668 0.147 0.179", "H 2.424 0.480 -0.717", "H -3.720 -1.727 0.951", "H -2.724 -1.463 -0.303"]}, "run_times": ["search by a learned potential (OrbMol-v2) plus a model of solvation (25 atoms): 593 s on 32 vCPUs (AMD EPYC).", "convergence of saddles, with the descents to their ends, by B3LYP-D4 in C-PCM water, in PySCF, 5 runs (25 atoms): 487 to 971 s each on 8 vCPUs (AMD EPYC).", "relaxation of the lowest candidates by B3LYP-D4 in C-PCM water, in PySCF, 8 runs (14 to 25 atoms): 173 to 586 s each on 8 vCPUs (AMD EPYC, Intel Xeon).", "vibrations by B3LYP-D4 in C-PCM water, in PySCF, 12 runs (14 to 25 atoms): 196 to 1,098 s each on 16 vCPUs (AMD EPYC, Intel Xeon).", "def2-TZVPD single points in PySCF, in four functionals in SMD water, and in ωB97M-V also in C-PCM and a vacuum, 15 runs (2 to 25 atoms): 11 to 1,293 s each on 4 vCPUs (AMD EPYC, Intel Xeon).", "search by a learned potential (OrbMol-v2) plus a model of solvation, 3 runs (2 to 8 atoms): 11 to 161 s each on 4 vCPUs (AMD EPYC).", "relaxation of the lowest candidates by B3LYP-D4 in C-PCM water, in PySCF, 5 runs (2 to 17 atoms): 12 to 276 s each on 4 vCPUs (AMD EPYC, Intel Xeon).", "vibrations by B3LYP-D4 in C-PCM water, in PySCF, 3 runs (2 to 8 atoms): 7 to 79 s each on 4 vCPUs (AMD EPYC).", "search by a learned potential (OrbMol-v2) plus a model of solvation, 3 runs (14 to 17 atoms): 189 to 428 s each on 16 vCPUs (AMD EPYC, Intel Xeon)."]}